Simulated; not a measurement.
{"fragment": "CH2", "formula": "CH2", "covered_by": "CH3*, 6 in the cell, or 3.8 a nm²", "face": "PtSi(011)", "about": "Part of a network of reactions for the thermal atomic layer deposition of PtSi on itself. The slab was cut from the crystal at rev-vdW-DF2's lattice (a = 5.657, b = 3.626, c = 5.967 Å), and is 8.2 Å thick, with its lowest 50% of atoms held and Si outermost. In rev-vdW-DF2 it had the lowest surface energy of 37 endings of 9 low-index faces that aren't polar, each in its smallest cell, at chemical potentials midway between those of the film's equilibria with its two neighbouring solids. In rev-vdW-DF2's tests of this slab with Cl, CO and an adatom, a finer k-mesh than the energies' moved an energy of adsorption by up to 0.02 eV (1.4%), and more held layers by 0.11 eV (9.7%), where the percentages are of those energies' mean size.", "method": "Plane-wave PAW DFT in our DFT code. rev-vdW-DF2 made the structures and vibrations, from starts that learned potentials proposed, and r²SCAN+rVV10, optB88-vdW and RPBE are single points on those structures. optB88-vdW is close kin to rev-vdW-DF2, so their agreement shows little. RPBE has no dispersion, so it binds large fragments too weakly, to the slab and to each other. A star marks what is adsorbed. Energies are electronic, with no zero-point energy unless they say so. PET-MAD ran with D3 dispersion. The slab is Pt48Si48, with its lowest 48 atoms held, in a cell of 1.58 nm² by 25 Å, with a dipole correction. Its k-mesh is 2×2 shifted for structures and 2×2 shifted for energies, which are extrapolated from a Gaussian smearing of 0.2 eV. Each energy had a search for lower electronic states. rev-vdW-DF2's also tested for a magnet, and the other methods have spin only where it found one. In a bond or a structure the slab's atoms are marked (s) and the layer's (l), and z is from the slab's highest atom under the layer alone. Atoms count as bonded within 1.22 times the sum of their covalent radii plus 0.1 Å, and hollows of different stacking aren't told apart. Wavenumbers are with the slab held still, so by the reduced mass the stretch of a bond to one of its atoms is too low, by up to about half where that atom is much the lighter. The layer is held still too, so the stretch of a heavy atom's bond to one of its light atoms can be several times too low. The layer's copies are spectators, and whatever the equation names is added to them. Every structure has that same count, which stay whole on the slab but are arranged anew, and its energy is taken against the layer alone, as its own search arranged it, which needn't be the lowest way. What is added can squeeze the spectators into the rest of a small cell, which can cost more than on a wide face at this coverage. Only a metal atom that is added, bare or in a complex, may bond to spectators, and not if one of its ligands is their like. Any other bond to one counts as another species, and so as another step. Whether such a layer would form, or last at a process's temperature, isn't tested here.", "the_layer_alone_in_rev-vdW-DF2": {"copies_by_their_bonds": {"C to 1 Si": 6}}, "known_errors": ["Against 9 binding energies of H, O and small molecules on Ru, Rh and Ir, derived from measurements, the mean absolute error was 0.33 eV (29% of the mean size) in rev-vdW-DF2, 0.49 (43%) in r²SCAN+rVV10, 0.33 (29%) in optB88-vdW and 0.29 (25%) in RPBE. In rev-vdW-DF2, all of them were too strong. RPBE's error is mostly that of NH₃ and two alkanes, which it binds too weakly or not at all. In rev-vdW-DF2, 7 differences between them of over 0.2 eV (0.61 on average) were 25% off, and 100% had the right sign. So rev-vdW-DF2 missed our pass mark (0.2 eV and 25%, with differences under 50% off and 85% right in sign). Trends between faces are barely tested. No measured case had a halogen, a precursor or a large ligand, or was on Mo or a compound.", "That check is of clean faces. Among spectators only two values were checked, water's binding among O on Ru and CO's barrier to burning among O on Rh (with 0.44 of a layer, against the measured 0.5), and the mean absolute error was 0.18 eV (20% of the mean size) in rev-vdW-DF2, 0.33 (37%) in r²SCAN+rVV10, 0.18 (21%) in optB88-vdW and 0.27 (30%) in RPBE. These are too few for a pass.", "A lower arrangement may exist. A fragment that is no step's reactant has seldom had such a start.", "Of 161 random states and tops on covered faces, a search twice as long from another seed found one lower by over 0.1 eV for 29 (18%), by 1.12 eV at most, and only a higher one for 25. It found one for 1 of the 2 that had none.", "In 14 random cases with no spin in the narrower cells, VASP's r²SCAN+rVV10 gave the saddles' heights over their two ends within 0.008 eV of this program's on average (1.0% of their mean size), and 0.04 eV at worst."], "search": "The learned potential PET-MAD relaxed 64 starts, and then 32 changes to the lowest. Some were set aside, as a spectator broke up (9 starts). Another learned potential relaxed the lowest again. DFT relaxed 5 of the proposed structures.", "reaction": "CH4(g) → CH2* + H2(g)", "its_energy_eV": {"covered": {"rev-vdW-DF2": 0.89, "r²SCAN+rVV10": 0.86, "optB88-vdW": 0.91, "RPBE": 1.33, "range": "0.47 eV, 47% of their mean size (0.05 eV without RPBE)", "signs": "agree"}, "clean": {"rev-vdW-DF2": 0.94, "r²SCAN+rVV10": 0.92, "optB88-vdW": 0.95, "RPBE": 1.31}}, "rise_from_the_clean_face_eV": {"rev-vdW-DF2": -0.05, "r²SCAN+rVV10": -0.06, "optB88-vdW": -0.04, "RPBE": 0.02, "range": "0.08 eV, of values near zero (0.02 eV without RPBE)", "signs": "too near zero to tell"}, "in_rev-vdW-DF2": {"bonded": "C to 1 Pt and 1 Si", "bonded_on_the_clean_face": "C to 1 Pt and 1 Si", "bonds_to_the_slab_Å": {"C1–Si(s)": [1.83], "C1–Pt(s)": [2.29]}, "own_bonds_Å": {"C1–H2": 1.09, "C1–H3": 1.09}, "bader_charge_e": -0.82, "bader_charges_e": {"C1": -0.9, "H2": 0.04, "H3": 0.04}, "work_function_eV": {"the_layer_alone": 4.23, "with_it": 4.16}, "wavenumbers_cm-1": "221 289 622 680 731 817 1338 3020 3111", "to_the_nearest_spectators_Å": ["H3–H(l) 2.21", "H2–H(l) 3.76", "H2–H(l) 3.79"], "structure_Å": "C1 0.00 0.00 1.11; H2 -0.64 0.85 1.38; H3 0.06 -0.76 1.89; Pt(s) -0.70 -0.91 -0.87; Si(s) 1.40 0.30 -0.03; H(l) 1.26 -2.60 2.17; H(l) -3.93 2.44 2.27; H(l) -0.82 4.55 2.14"}, "doubts": ["Some of these results are doubtful; see the notes after them."], "notes_on_the_results": {"doubts": ["In rev-vdW-DF2 1 of 4 starts of CH2* on the clean face didn't stay as they were. The lowest of those moved an atom of the surface by 1.7 Å, 0.03 eV below the given state, which may be short-lived."]}, "run_times": ["a search for a fragment's layers with the learned potential PET-MAD (176 atoms): 6,573 s on 16 vCPUs (AMD EPYC).", "anneals by molecular dynamics, and relaxations with a learned potential, and not DFT (120 atoms): 118 s on one shared H100.", "relaxations with a learned potential, and not DFT, 2 runs (120 to 123 atoms): 1 s each on one shared H100.", "rev-vdW-DF2 relaxation of a slab in our DFT code, 9 runs (120 to 123 atoms): 170 to 476 s each on 16 vCPUs (AMD EPYC).", "rev-vdW-DF2 single point on a slab in our DFT code, with a search for lower electronic states, 3 runs (120 to 123 atoms): 105 to 474 s each on 16 vCPUs (AMD EPYC, Intel Xeon).", "a search for a fragment's poses with the learned potential PET-MAD (99 atoms): 105 s on 16 vCPUs (AMD EPYC).", "a search for a fragment's poses among spectators with the learned potential PET-MAD (123 atoms): 407 s on 16 vCPUs (Intel Xeon).", "r²SCAN+rVV10 single point on a slab in our DFT code, with a search for lower electronic states, 2 runs (120 to 123 atoms): 216 to 239 s each on 16 vCPUs (AMD EPYC, Intel Xeon).", "optB88-vdW single point on a slab in our DFT code, with a search for lower electronic states, 2 runs (120 to 123 atoms): 70 to 80 s each on 16 vCPUs (AMD EPYC, Intel Xeon).", "RPBE single point on a slab in our DFT code, with a search for lower electronic states, 2 runs (120 to 123 atoms): 45 to 55 s each on 16 vCPUs (AMD EPYC, Intel Xeon).", "rev-vdW-DF2 force constants of an adsorbate by finite differences in our DFT code (123 atoms): 779 s on 16 vCPUs (Intel Xeon)."]}